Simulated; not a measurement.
{"formula": "BaV2O6", "space_group": "C222", "property": "surface energy and band edges", "of": {"face": "(0 0 1)", "termination": "half a plane of Ba, with 2 O at 0.70 Å beneath it as cut"}, "method": {"name": "r²SCAN on a slab", "program": "dft"}, "notes": ["The cut leaves half of one plane on each side, and a face that ends in a whole plane can have very different values.", "The cut breaks 18.6 Ba–O (2.74 to 2.98 Å) bonds per nm², for the two new faces together.", "The slab is bare and stoichiometric. A learned potential (PET-OMat) chose its cut and starting positions, from which r²SCAN relaxed it, with its middle held.", "The remaining notes are on the crystal's structure and ground state.", "In our tests on thirteen oxides of pentavalent V, the gap in r²SCAN was from 13% narrower than the measured one to 30% wider, and more often wider."], "caution": "Some of these results are doubtful; see the notes after them.", "structure": {"cell": {"a": 8.479, "b": 12.665, "c": 7.929}, "sites": [["Ba", "2a", 0, 0, 0], ["Ba", "4h", 0, 0.1638, 0.5], ["V", "4k", 0.25, 0.25, 0.9345], ["V", "8l", 0.176, 0.4265, 0.2599], ["O", "4j", 0, 0.5, 0.2469], ["O", "8l", 0.094, 0.2257, 0.8178], ["O", "8l", 0.1671, 0.0009, 0.7005], ["O", "8l", 0.1686, 0.3401, 0.4122], ["O", "8l", 0.2242, 0.3668, 0.0613]], "relaxed_in": "r²SCAN", "starting_structure": "a calculated one from the Materials Project", "slab": {"atoms": 81, "thickness_A": 23.8, "surface_cell": {"a": 7.62, "b": 7.62, "gamma": 112.4}}}, "values": {"surface_energy_J_per_m2": null, "ionisation_energy_eV": null, "electron_affinity_eV": null}, "ground_state": {"method": "r²SCAN", "program": "dft", "energy_above_hull_meV_per_atom": 0, "magnetic_order": "none"}, "notes_on_the_results": {"notes": ["More than 3.5 Å below the face, neighbouring atoms move 0.5 Å against each other as the slab relaxes, so it may no longer be a piece of this crystal. So its figures are unreliable, and none is given as a value.", "The remaining notes are on the crystal's structure and ground state.", "Only estimates put some other structures of this formula higher, so one may still be lower. They rest partly on a stored DFT result in the DFT code's r²SCAN+rVV10, shifted by a fit to the scale of the DFT code's r²SCAN, and partly on a structure that a learned potential relaxed, and DFT didn't."], "on_the_method": {"known_error": "None applies, since it gives no value."}}, "run_times": {"this_property": ["The learned potential PET-OMat, first guess at the structure, which DFT may not use (27 atoms): 12 s on 4 vCPUs (AMD EPYC).", "The learned potential PET-OMat, screening and relaxations of candidate slabs, 5 runs (at most 128 atoms): from 6.1 min (1 face) to 18 min (12 faces) on 16 vCPUs (AMD EPYC), summing to 48 min.", "r²SCAN single point, 13 runs: from 32 s (54 atoms, 9 k-points, cell with vacuum) to 33 min (81 atoms, 56 k-points, cell with vacuum) on 16 vCPUs, summing to 2.2 h.", "r²SCAN single point, 5 runs (27 atoms): from 39 s (30 k-points) to 51 s (48 k-points) on 4 vCPUs (Intel Xeon), summing to 3.9 min.", "r²SCAN single point (162 atoms, 28 k-points, cell with vacuum): 39 min on 32 vCPUs (AMD EPYC).", "r²SCAN relaxation in a fixed cell, 2 runs (9 k-points, cell with vacuum): 4.2 min (54 atoms, 6 steps) and 10 min (81 atoms, 14 steps) on 16 vCPUs.", "r²SCAN single point with band energies (81 atoms, 9 k-points, bands at 13 k-points, cell with vacuum): 3.2 min on 16 vCPUs (AMD EPYC).", "r²SCAN single point with band energies (27 atoms, 3×3×3 k-mesh, bands at 1 k-point): 28 s on 4 vCPUs (AMD EPYC).", "HSE06 single point with band energies (27 atoms, 3×3×3 k-mesh, bands at 3 k-points): 2.5 min on 16 vCPUs (AMD EPYC).", "Together these used 75 vCPU-hours.", "These runs were for 5 cuts of its faces together."]}}